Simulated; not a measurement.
{"formula": "LiCaAlN2", "space_group": "P2_1/c", "property": "orbital make-up of the electronic states", "method": {"name": "r²SCAN, with Löwdin's projections of the states", "program": "our DFT code", "known_error": "In our tests on 61 crystals, our DFT code and VASP agreed within 0.05 eV on a centre and 1 point on a share nine times in ten, but another choice of orbitals often changes a share by 10 to 60% of itself, and typically moves a centre by 0.1 eV, or by 0.3 for an early metal's d and 0.7 for a metal's p."}, "notes": ["Our DFT code projects the states on free atoms' orbitals, made orthogonal by Löwdin's method, and our own script averages over energy, so counts and shares are approximate.", "A shell's centre is the mean energy of the middle 80% of its filled states, over all its element's atoms, and its marks are the means around their 10% and 90% points. Its count includes its share of the bonds, so a formally empty shell has one too.", "What a shell has below the lowest energy that is counted, as in the 2s bands of N, O and F, is left out, so its count can be short.", "Energies are from the valence-band top, and states are counted down to −12 eV. A shell may have gaps between its marks, so its centre is a mean and needn't be a level. Weight in a distant band can pull a mark far out, and the centre too.", "The shares of the highest filled and the lowest empty state are means over any states that are degenerate with them. Those within 0.3 eV can differ, since a flatter band nearby can outweigh that state.", "The rest of the states lies in shells that aren't named, such as most elements' outer s, or in no orbital, as between the atoms. Most metals' empty p shells aren't projected on, so their neighbours' counts and shares take in part of that weight.", "The empty d shell of Ca is projected on for the shares, and not for the counts.", "The d shell of Ca is wide enough to take in part of the neighbours' states, so its weight in the filled states can be too high.", "The remaining notes are on the crystal's structure and ground state.", "The gap in r²SCAN is typically 20 to 30% too narrow, by our tests."], "values": {"filled_shells": {"Al 3p": {"electrons_per_atom": 0.9, "centre_eV": -2.55, "lower_mark_eV": -3.9, "upper_mark_eV": -1.2}, "N 2p": {"electrons_per_atom": 4.7, "centre_eV": -1.55, "lower_mark_eV": -3.7, "upper_mark_eV": -0.4}}, "shares_within_0.3_eV_of_the_valence_band_top_percent": {"N 2p": 91, "Ca 3d": 4, "Al 3p": 1, "the rest": 4}, "shares_within_0.3_eV_of_the_conduction_band_bottom_percent": {"Ca 3d": 68, "Al 3p": 12, "N 2p": 8, "the rest": 11}, "shares_of_the_highest_filled_state_percent": {"N 2p": 95, "Ca 3d": 1, "the rest": 3}, "shares_of_the_lowest_empty_state_percent": {"Ca 3d": 66, "Al 3p": 13, "N 2p": 8, "the rest": 12}}, "structure": {"cell": {"a": 5.751, "b": 6.845, "c": 5.783, "beta": 90.19}, "sites": [["Li", "4e", 0.132, 0.099, 0.0913], ["Ca", "4e", 0.4723, 0.1284, 0.759], ["Al", "4e", 0.1205, 0.6397, 0.0736], ["N", "4e", 0.2116, 0.1067, 0.4344], ["N", "4e", 0.2314, 0.647, 0.3928]], "relaxed_in": "r²SCAN", "starting_structure": "a calculated one from the Materials Project"}, "ground_state": {"method": "r²SCAN", "program": "our DFT code", "energy_above_hull_meV_per_atom": 0, "magnetic_order": "none"}, "run_times": {"this_property": ["Our DFT code, r²SCAN single point with density of states, 2 runs (20 atoms, 100 k-points, 800-point k-mesh for the density of states): 26 to 30 s each on 16 vCPUs (AMD EPYC).", "Of these, the runs added for the analysis of the shells (methods run: r²SCAN) used 6.9 vCPU-minutes.", "Of these, the runs added for the analysis of the band edges (methods run: r²SCAN) used 8.0 vCPU-minutes.", "A calculation may also rest on runs that weren't added for it."]}}